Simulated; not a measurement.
{"title": "Pb (adatom) + Si (top layer) → Pb (top layer) + Si (adatom), on Si(001)-2×1, with its path", "sort": "an adatom's exchange into the top layer", "process": "epitaxy on Si from the vapour, or its doping, pretreatment or contamination", "equation": "Pb (adatom) + Si (top layer) → Pb (top layer) + Si (adatom)", "surface": "Si(001)-2×1: rows of dimers, eight to a cell. It is clean. Before the step it holds one adatom, in the lowest place that was found outside the top layer. The displaced atom ends wherever the lowest path that was found leaves it, which needn't be its own lowest place.", "series": [{"series": "an adatom's exchange into the top layer, as the dopant changes (crystal: Si; face: (001)-2×1; cover: none)", "what_changes": "the dopant", "here": "Pb"}, {"series": "an adatom's exchange into the top layer, as the crystal changes (dopant: Pb; face: (001)-2×1; cover: none)", "what_changes": "the crystal", "here": "Si"}, {"series": "an adatom's exchange into the top layer, as the crystal changes (dopant: Pb; face: (001)-2×1; cover: none; strain: that of growth on Si)", "what_changes": "the crystal", "here": "Si"}, {"series": "an adatom's exchange into the top layer, as the strain changes (dopant: Pb; crystal: Si; face: (001)-2×1; cover: none)", "what_changes": "the strain", "here": "none"}, {"series": "an adatom's exchange into the top layer, as the top layers change (dopant: Pb; crystal: Si; face: (001)-2×1; cover: none)", "what_changes": "the top layers", "here": "the crystal's own"}], "method": {"slab": "The slab has 7 atomic layers, and was built at the bulk's r²SCAN+rVV10 lattice constants. Its lowest two layers are held, as is the underside's ending of H. The top's reconstruction and cover were chosen, and weren't tested against others. For this record DFT relaxed all but the 64 held atoms of the slab's 145 (PbSi₁₁₂H₃₂), in a periodic cell of 15.37 by 15.37 Å at 90° (2.36 nm²) that is 22.5 Å high.", "dft": "Plane-wave PAW DFT in our DFT code, with a cutoff of 510 eV (around which the plane waves fade out), the single k-point (0.25, 0.25), Gaussian smearing of 0.02 eV and a dipole correction. Structures were converged on r²SCAN+rVV10's own forces, to 0.03 eV/Å unless a doubt says otherwise, by our optimiser, in which a learned potential only chooses the next point. Each energy is then a single point with a search for lower electronic states, magnetic ones included. The values in HSE06-D3(BJ), rev-vdW-DF2 and RPBE are such single points on r²SCAN+rVV10's structures, and not those methods' own minima or saddles. RPBE has no dispersion term, so can put a state that dispersion binds, as it does a large adsorbed molecule, far too high.", "search": "Paths were searched with the potential PET-MAD (PET-MAD-S 1.6, learned from r²SCAN without spin), with D3(BJ) added. It relaxed 48 chains of images to 8 given ends, and found 46 paths, repeats included. 4 of the lowest paths were then tried in DFT. A path, or another reaction altogether, may exist.", "zero_point_terms": "They are harmonic, from the vibrations of 6 atoms at and around the reacting bonds, with all the others held. Each is for r²SCAN+rVV10's own states, and needn't suit a method whose value is between others. ", "warnings": "The optimiser's points go through the program's interface for dynamics, which can warn of a trajectory's energy whenever the search jumps to an unrelated structure. A real change of electronic state at a given structure shows against its single point, and is then listed as a doubt."}, "known_errors": ["This sort of step hasn't been checked against measurements. Where 17 of our saddles' energies from the gas were set against experiments, mostly for small molecules on silicon and metals, r²SCAN+rVV10 was off by 0.38 eV on average (70% of their mean size), and too low in 16. On the same structures the error was 0.30 eV (55%) in rev-vdW-DF2, 0.28 eV (51%) in RPBE.", "In 94 random steps of this kind, a second search with two to four times the tries found a path more than 0.1 eV lower, or one with no barrier, in 6, where barriers averaged 1.0 eV. Six slower ones hadn't ended, and neither search can find a mechanism that wasn't among its routes.", "On our structures, mostly of non-metals, VASP's single points repeated 133 of r²SCAN+rVV10's barriers to 0.008 eV on average (1% of their mean size), and 159 reaction energies to 0.012 eV (1%). A finer k-mesh moved such values by under 0.01 eV on average (under 1%), and by 0.17 eV at most.", "Energies are electronic ones, extrapolated to no smearing, with no zero-point, thermal or entropy terms and no spin–orbit coupling. They hold for this slab and coverage, and the slab's size wasn't varied for this case."], "reacting_bonds": {"where_the_product's_search_began": "the Pb adatom takes a top Si atom's place, and pushes it out onto the surface"}, "outcome": "No path for this step was found, so the barrier is unknown. One search ended thus: “The search hadn't ended after 540 DFT calculations.” The product is the lowest that a separate search with the potential found, relaxed by DFT.", "values": [{"quantity": "barrier", "definition": "No path was found.", "eV": null}, {"quantity": "reaction energy"}], "notes": ["HSE06-D3(BJ)'s values are less sure, since the program warned of the surface before the step and the surface after the step (dispersion reference change)."], "states": {"about": "All of these are r²SCAN+rVV10's, unless a key names another method. An atom's number is its place in the cell, and a bonded neighbour is any atom within about 1.3 times the sum of the covalent radii, which at a saddle can be a mere contact. Energies count from the surface before the step, with any arriving gas far away. Bader's charges are left out where their basins were doubtful, and on a slab with covalent bonds between like atoms, where their signs can mislead. Löwdin's are on another scale, and are too positive by the electrons that their orbitals miss, as their mean shows. A slab's gap and edges are those of the whole thin slab at its k-points, surface states and underside included, so they aren't the material's own. Those points omit Γ, so they can overstate even the slab's gap, and serve only to compare states. The dipole is the whole cell's, and is positive where its positive end is on top.", "in_order": [{"state": "the surface before the step", "is": "a minimum", "energy_eV": 0.0, "bonded_neighbours_Å": {"Si10": "Si22 2.38, Si26 2.41, Si9 2.42, Pb145 2.74", "Pb145": "Si10 2.74, Si14 2.82, Si26 2.93"}, "loewdin_charges_e": {"Si10": -0.02, "Pb145": 0.31, "mean of all atoms": 0.04}, "gap_eV": {"r²SCAN+rVV10": 0.47, "HSE06-D3(BJ)": 0.81}, "band_edges_from_the_vacuum_eV": {"r²SCAN+rVV10": {"highest_filled": -5.0, "lowest_empty": -4.53}, "HSE06-D3(BJ)": {"highest_filled": -5.13, "lowest_empty": -4.32}}, "dipole_e_Å": -0.04}, {"state": "the surface after the step", "is": "a minimum", "energy_eV": 0.33, "bonded_neighbours_Å": {"Si10": "Si9 2.37, Si13 2.39, Si25 2.43", "Pb145": "Si26 2.76, Si22 2.76, Si9 2.78"}, "loewdin_charges_e": {"Si10": 0.02, "Pb145": 0.08, "mean of all atoms": 0.04}, "gap_eV": {"r²SCAN+rVV10": 0.48, "HSE06-D3(BJ)": 0.85}, "band_edges_from_the_vacuum_eV": {"r²SCAN+rVV10": {"highest_filled": -5.03, "lowest_empty": -4.55}, "HSE06-D3(BJ)": {"highest_filled": -5.18, "lowest_empty": -4.34}}, "dipole_e_Å": -0.13, "other_bonds_since_the_reactants": "Si9–Pb145, Si10–Si13, Si10–Si25 and Si22–Pb145 formed, and Si10–Si22, Si10–Si26, Si10–Pb145 and Si14–Pb145 parted"}]}, "structures": {"about": "Positions in Å of the reacting groups and the atoms that hold them, with the vacuum along +z. The slab is periodic in its plane, so two bonded atoms may be printed a cell apart. The minima and saddles are r²SCAN+rVV10's.", "the surface before the step": "Si9 0.62 7.70 15.29; Si10 3.03 7.76 14.99; Si13 0.89 11.49 14.51; Si14 3.17 11.44 15.05; Si22 3.72 5.77 13.87; Si25 0.06 9.46 13.79; Si26 3.72 9.60 13.59; Pb145 4.70 9.45 16.34", "the surface after the step": "Si9 0.69 7.86 15.05; Si10 -0.68 9.63 15.85; Si13 0.71 11.39 15.03; Si14 3.01 11.55 14.46; Si22 3.78 5.85 13.82; Si25 0.04 9.62 13.53; Si26 3.84 9.55 13.73; Pb145 3.37 7.76 15.78"}, "run_times": ["relaxations with the learned potential PET-MAD and D3(BJ), 5 runs (145 atoms): 85 to 302 s each on 8 vCPUs (AMD EPYC).", "r²SCAN+rVV10 relaxation in our DFT code, with the learned potential PET-MAD choosing the steps, 11 runs (145 atoms): 62 to 241 s each on 16 vCPUs (AMD EPYC, Intel Xeon).", "r²SCAN+rVV10 single point in our DFT code, with a search for lower electronic states, 11 runs (145 atoms): 127 to 411 s each on 16 vCPUs (AMD EPYC, AMD EPYC 9755, Intel Xeon).", "search for the step's paths with the learned potential PET-MAD and D3(BJ), 2 runs (145 atoms): 4,374 to 10,210 s each on 16 vCPUs (AMD EPYC, Intel Xeon).", "r²SCAN+rVV10 search for saddles and their ends in our DFT code, with the learned potential PET-MAD choosing the steps, 2 runs (145 atoms): 11,048 to 21,237 s each on 16 vCPUs (AMD EPYC, Intel Xeon).", "search for the lowest product with the learned potential PET-MAD and D3(BJ) (145 atoms): 86 s on 16 vCPUs (Intel Xeon).", "rev-vdW-DF2 single point in our DFT code, with a search for lower electronic states, 4 runs (145 atoms): 74 to 188 s each on 16 vCPUs (AMD EPYC, AMD EPYC 9755).", "RPBE single point in our DFT code, with a search for lower electronic states, 4 runs (145 atoms): 43 to 150 s each on 16 vCPUs (AMD EPYC, Intel Xeon).", "HSE06-D3(BJ) single point in our DFT code, with a search for lower electronic states, 2 runs (145 atoms): 941 to 1,147 s each on 16 vCPUs (Intel Xeon).", "r²SCAN+rVV10 force constants by finite differences in our DFT code, 4 runs (145 atoms): 390 to 1,093 s each on 16 vCPUs (AMD EPYC, Intel Xeon).", "HSE06-D3(BJ) single point in our DFT code, with a search for lower electronic states, 2 runs (145 atoms): 22 to 24 s each on one H100."]}